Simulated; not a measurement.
{"formula": "Ti6GaN", "space_group": "R-3", "property": "relaxed structure and formation energy", "method": {"name": "r²SCAN", "program": "dft", "known_error": "On alloys and other crystals with few anions or none in our tests, it missed measured formation enthalpies by 0.05 eV per atom and volumes by 1.5% on average. Its competing phases and elements may have used one too. Put on one zero, their energies agreed within 0.13 meV per atom in nine of ten, but about one magnetic run in fifty ended in another state."}, "notes": ["A learned potential took the relaxation's first steps, and DFT finished it. No distortion of lower symmetry was looked for, except any that an order of spins or orbitals brings, so the crystal may be unstable against one.", "The hull is built from a list of measured and predicted phases of these elements, in the same method. Most of those were relaxed by a learned potential and then loosely by DFT, which in a few left the potential's cell as it was.", "In our tests the cohesive energies of 22 transition metals missed by 0.4 eV per atom on average, and a compound carries its elements' errors in proportion.", "The states at the Fermi level are averaged over about 0.1 eV.", "The formation energy is relative to ω-Ti (lower in r²SCAN than its usual form), α-Ga and N₂ molecules.", "Our list of phases has no other structure of this formula, so none was compared."], "caution": "Some of these results are doubtful; see the notes after them.", "values": {"formation_energy_eV_per_atom": -0.669, "energy_above_hull_meV_per_atom": 66, "cohesive_energy_eV_per_atom": 5.14, "band_gap_eV": 0.0, "states_at_fermi_level_per_eV_per_atom": 0.72, "unenhanced_sommerfeld_coefficient_mJ_per_K2_per_mol_of_atoms": 1.7, "density_g_per_cm3": 5.07, "volume_Å3_per_atom": 15.2, "magnetic_order": "antiferromagnetic", "kind_of_order_is_decided_in_this_method": false, "net_moment_μB_per_formula_unit": 0.0, "dimensions_of_bonding": 3, "is_polar": false, "nearest_neighbours_Å": {"Ti–N": 2.06, "Ti–Ga": 2.81}, "neighbours": {"Ti": "1 N at 2.06 Å, 10 Ti (9 at 2.73 to 3.01 and 1 at 3.43 Å) and 2 Ga at 2.81 and 2.94 Å", "Ga": "12 Ti (6 at 2.81 and 6 at 2.94 Å) [cuboctahedron]", "N": "6 Ti at 2.06 Å [NTi₆ octahedron, angles 86 to 94°]"}, "lowest_mixture_of_other_formulas": [{"formula": "Ti3GaN", "space_group": "Cmcm", "share_of_atoms": 0.625, "formation_energy_eV_per_atom": -1.175, "structure_is_from": "OQMD"}, {"formula": "Ti", "share_of_atoms": 0.375}], "energy_above_that_mixture_meV_per_atom": 66}, "structure": {"cell": {"a": 7.777, "c": 6.963}, "sites": [["Ti", "18f", 0.0837, 0.2527, 0.6596], ["Ga", "3a", 0, 0, 0], ["N", "3b", 0, 0, 0.5]], "relaxed_in": "r²SCAN", "before_relaxation": {"source": "a calculated one from the Alexandria database", "space_group": "R-3", "cell": {"a": 7.799, "c": 6.992}, "sites": [["Ti", "18f", 0.0798, 0.2516, 0.6605], ["Ga", "3a", 0, 0, 0], ["N", "3b", 0, 0, 0.5]]}}, "notes_on_the_results": {"notes": ["The magnetic order is undecided, since the lowest states are too close to rank with confidence. DFT often gives a metal weak moments that the real one lacks, so this one's may not be real."]}, "run_times": {"relaxation_and_ground_state": ["The learned potential PET-MAD, first guess at the structure, which DFT may not use (8 atoms): 10 s on 4 vCPUs (AMD EPYC).", "r²SCAN single point, 6 runs (8 atoms): from 9 s (7×7×7 k-mesh, light settings) to 25 s (7×7×7 k-mesh, spin-polarised, light settings) on 4 vCPUs (AMD EPYC), summing to 1.7 min.", "r²SCAN single point, 9 runs (spin-polarised): from 8 s (16 atoms, 162 k-points, light settings) to 56 s (8 atoms, 7×7×7 k-mesh, light settings) on 16 vCPUs, summing to 4.2 min.", "r²SCAN relaxation, 2 runs: 9 s (8 atoms, 325 k-points, 6 steps) and 34 s (16 atoms, 400 k-points, spin-polarised, 5 steps) on 16 vCPUs (AMD EPYC).", "r²SCAN single point with band energies (16 atoms, 400 k-points, bands at 172 k-points, spin-polarised): 35 s on 16 vCPUs (AMD EPYC).", "Together these used 96 vCPU-minutes."]}}